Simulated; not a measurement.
{"formula": "Cu3Si", "space_group": "Pm-3m", "property": "vacancy", "of": {"defect": "Si vacancy", "charge": 0}, "method": {"name": "r²SCAN supercell, relaxed in a fixed cell", "program": "dft", "known_error": "In 25 pure metals the vacancy's energy was 0.3 eV from the measured one on average and up to 1.1 eV off; no alloy or metallic compound was checked, and of magnetic compounds only two oxides, whose O vacancies were 0.3 and 0.9 eV too high."}, "notes": ["It is in a supercell of 64 atoms that repeats every 10.2 Å."], "caution": "Some of these results are doubtful; see the notes after them.", "values": {"formation_energy_with_its_atom_put_in_its_element_eV": 0.79, "the_same_with_no_atom_moved_eV": 0.88, "element_as": "Si (space group Fd-3m)", "change_of_net_moment_muB": 0.0}, "structure": {"cell": {"a": 3.596}, "sites": [["Cu", "3c", 0, 0.5, 0.5], ["Si", "1a", 0, 0, 0]], "relaxed_in": "r²SCAN", "starting_structure": "a calculated one from the Alexandria database"}, "ground_state": {"method": "r²SCAN", "program": "dft", "energy_above_hull_meV_per_atom": 36, "magnetic_order": "none"}, "notes_on_the_results": {"notes": ["The energy with no atom moved is rough, since it adds the gain by relaxing as found on the relaxation's coarser k-points.", "Relaxing moves the nearest atoms: 12 Cu by under 0.01 Å.", "The final run's finer k-points lowered the vacancy's energy by 0.25 eV, which is included. A learned potential (PET-OMat) gave DFT its first guess, and found no other low minimum by pushing the atoms around this vacancy.", "The crystal lies above a mixture that has elemental Si, so Si's chemical potential in it may be above the element's, which would raise the energy by as much.", "The remaining notes are on the crystal's structure and ground state.", "Another structure of this formula, one built by analogy in space group Pmmn, lies 24 meV per atom below the crystal."]}, "run_times": {"this_property": ["The learned potential PET-OMat, relaxations of a supercell with a vacancy (63 atoms, 1 defect position): 32 s on 16 vCPUs (AMD EPYC).", "r²SCAN relaxation in a fixed cell, 2 runs (3×3×3 k-mesh): 18 s (64 atoms, 5 steps) and 20 s (63 atoms, 4 steps) on 16 vCPUs.", "r²SCAN single point, 3 runs (63 atoms): from 24 s (3×3×3 k-mesh, spin-polarised) to 46 s (6×6×6 k-mesh) on 16 vCPUs (Intel Xeon), summing to 96 s.", "r²SCAN single point, 3 runs: from 4 s (4 atoms, 432 k-points) to 25 s (63 atoms, 3×3×3 k-mesh) on 4 vCPUs (Intel Xeon), summing to 37 s.", "Together these used 47 vCPU-minutes.", "Its runs, timed or not, include those on the perfect crystal, but not any shared ones behind its element's energy."]}}